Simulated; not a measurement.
{"formula": "Sn2SeS", "space_group": "P2_1/m", "property": "electronic permittivity and Born charges", "method": {"name": "HSE06 perturbation theory, with the ions held, on the structure from r²SCAN+rVV10", "program": "dft", "known_error": "In our tests of HSE06 on 19 crystals without moments, the electronic permittivity was typically 2% from the measured one, and at worst 35% too low."}, "notes": ["The indices and the reflectance, at normal incidence, hold well below the gap and above the vibrations, and the polarisability is by Clausius and Mossotti's relation. A single permittivity is a mean over directions, and the single index and the reflectance follow from the mean electronic permittivity. The principal indices are listed lowest first, and the birefringence is their spread.", "Tensors have x along a and y in the plane of a and b, and a Born tensor is that of the atom at its site's listed position, with a row for each direction of the field. An element's sites are numbered in the structure's order.", "The structure's stability wasn't tested in HSE06.", "The values leave out spin–orbit coupling."], "caution": "Some of these results are doubtful; see the notes after them.", "values": {"electronic_permittivity": 13.3, "refractive_index": 3.65, "principal_refractive_indices": [3.538, 3.628, 3.78], "birefringence": 0.243, "reflectance_below_the_gap": 0.325, "electronic_polarisability_Å3_per_formula_unit": 19.9, "electronic_permittivity_tensor": [[12.5, 0, -0.1], [0, 14.3, 0], [-0.1, 0, 13.1]], "born_charges_e": [{"site": "Sn1", "mean": 3.69, "tensor": [[3.64, 0, 0.61], [0, 3.93, 0], [-0.15, 0, 3.49]]}, {"site": "Sn2", "mean": 3.46, "tensor": [[2.79, 0, -0.85], [0, 3.73, 0], [0.04, 0, 3.85]]}, {"site": "Se", "mean": -3.56, "tensor": [[-3.47, 0, 0.79], [0, -3.71, 0], [0.82, 0, -3.51]]}, {"site": "S", "mean": -3.58, "tensor": [[-2.96, 0, -0.55], [0, -3.95, 0], [-0.71, 0, -3.84]]}]}, "structure": {"cell": {"a": 4.536, "b": 4.039, "c": 11.308, "beta": 90.18}, "sites": [["Sn", "2e", 0.1095, 0.25, 0.3748], ["Sn", "2e", 0.3598, 0.25, 0.8895], ["Se", "2e", 0.4822, 0.25, 0.6506], ["S", "2e", 0.011, 0.25, 0.1445]], "relaxed_in": "r²SCAN+rVV10", "starting_structure": "a calculated one from the Open Quantum Materials Database"}, "ground_state": {"method": "r²SCAN+rVV10", "program": "dft", "energy_above_hull_meV_per_atom": 4, "magnetic_order": "none"}, "notes_on_the_results": {"notes": ["Those differ slightly, which adds to the error of any difference between the runs, and can by itself fail a check.", "The field's first k-mesh was too coarse, so HSE06's response is from a finer one.", "Light that passes straight through the layers has indices of 3.540 and 3.780, which differ by 0.241.", "Where the gap without exact exchange is narrow or closed, as it is here, HSE06's electronic permittivity can be far off.", "The remaining notes are on the crystal's structure and ground state.", "At its size, the gap in r²SCAN+rVV10 is typically 20 to 40% too narrow, by our tests, and can be under half the real one."]}, "run_times": {"this_property": ["HSE06 single point (8 atoms, 40 k-points): 14 s on 16 vCPUs (AMD EPYC).", "HSE06 DFPT permittivity and Born charges with their ground state (8 atoms, 40 k-points): 27 min on 16 vCPUs (AMD EPYC).", "r²SCAN DFPT permittivity and Born charges with their ground state (8 atoms, 40 k-points): 50 s on 16 vCPUs (AMD EPYC).", "r²SCAN DFPT permittivity and Born charges with their ground state (8 atoms, 100 k-points, 440-point k-mesh for the density and further k-points of its own for the field's response): 2.5 min on 16 vCPUs (AMD EPYC).", "HSE06 DFPT permittivity and Born charges with their ground state (8 atoms, 168 k-points, further k-points of its own for the field's response): 5.5 min on 32 vCPUs (AMD EPYC).", "Together these used 11 vCPU-hours."]}}